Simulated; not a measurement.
{"material": "Pnnm NiSb₂(101) on I4/mmm MoSi₂(001)", "family": "joints between two conductors", "design": {"substrate": "MoSi2", "film": "NiSb2", "fit": 1}, "method": "One abrupt interface between two stoichiometric slabs in vacuum, at 0 K, with the film strained to the substrate. Indices are on the axes of each space group's standard setting. Each crystal was relaxed beforehand in r²SCAN+rVV10 in VASP. The learned potential PET-MAD ranked its faces and endings, and with D3 chose the arrangement, and but for magnetic metals and some other magnets set the film's thinning and inner displacements and each slab's far face, which DFT holds as they are. r²SCAN+rVV10 in our DFT code (PAW, 480 eV, dipole correction) relaxed up to 6 Å on each side of the interface, and the same atoms of each slab alone, for up to three pairs of endings. The values are those of the pair with the highest work of separation less the cost of its two cuts, which is the potential's less what the bare slabs gain in DFT.", "check_against_measurements": {"summary": "The works were compared with published values for 30 pairs. The 6 pairs of solid elements, whose values rest on estimated surface energies, were 0.27 J/m² off (root mean square), but the 24 of a metal on a carbide, nitride or boride, mostly measured as liquid drops and then raised by 28% (the median by which the solid metals' calculated surface energies exceed their liquids' measured surface tensions), were 1.3 J/m² too high on average, and their differences hardly beat predicting none (1.15 against 1.26 J/m²). The work functions of 41 faces, nearly all of elements, were 0.31 eV off, and 0.11 eV too low on average. Works between other compounds, and the distance, are unchecked. About a fifth of the library was added after this comparison: most of its magnets, ordered alloys and semimetals, every crystal of over 24 atoms, and those with Pr, Nd or a noble gas.", "properties": {"work of separation": {"bar": "missed, with an error in a change of 1.18 J/m², against a bar of 0.45 and 1.44 for predicting no change", "least_change_taken_as_resolved": "1.45 J/m²"}, "contact potential": {"bar": "missed, with an error in a change of 0.41 eV, against a bar of 0.30 and 0.82 for predicting no change", "least_change_taken_as_resolved": "0.45 eV"}}}, "warnings": ["Nothing tests how far the two crystals would react in time, or whether this interface could be grown. Other faces, endings or oxygen contents can give very different values."], "substrate": {"formula": "MoSi2", "space_group": "I4/mmm", "lattice_lengths_A": [3.198, 3.198, 7.817], "face": "(001)", "cells_in_the_ending": 1, "outer_planes_before_relaxing": "Si, Mo at 1.3 Å, Si at 2.6 Å", "on_the_relaxed_bare_face": "each element's outermost atom lies at a depth of 0.0 Å for Si and 1.2 Å for Mo", "bare_work_function_eV": 4.59}, "film": {"formula": "NiSb2", "space_group": "Pnnm", "lattice_lengths_A": [5.172, 6.294, 3.848], "face": "(101)", "cells_in_the_ending": 1, "outer_planes_before_relaxing": "Sb₂, Ni₂ at 0.7 Å, Sb₂ at 1.4 Å", "on_the_relaxed_bare_face": "each element's outermost atom lies at a depth of 0.0 Å for Sb and 0.7 Å for Ni", "note": "The lattice lengths are the unstrained crystal's, and the bare levels the strained film's.", "bare_work_function_eV": 4.72}, "fit": "1 cell of NiSb₂(101) on 4 of MoSi₂(001), with [10-1] along [100], in 40.9 Å² and 60 atoms; the film is strained by +1.6% and −0.8% in the plane and −0.2% along its normal", "values": {"work_of_separation_J_per_m2": 1.89, "shortest_distance_across_A": 2.34, "contact_potential_eV": 0.12}, "standard_errors": {}, "definitions": {"work_of_separation_J_per_m2": "The energy to part the interface into two relaxed slabs, with the film still strained.", "shortest_distance_across_A": "The shortest distance between an atom of the substrate and one of the film.", "contact_potential_eV": "The film's work function less the substrate's, on the bare faces that join."}, "search": ["the learned potential PET-MAD, with D3's dispersion, relaxed 32 placings, and has a work of separation of 1.94 J/m² for this one", "MoSi₂ ends, before relaxing and in one cell of its face, in Si, Mo at 1.3 Å, Si at 2.6 Å", "NiSb₂ ends, before relaxing and in one cell of its face, in Sb₂, Ni₂ at 0.7 Å, Sb₂ at 1.4 Å"], "other_endings": [], "bonding": "shortest distance across 2.34 Å (Ni–Si, the film's atom first); contacts within 1.17 times their covalent radii and 0.7 Å of both atoms' shortest: Ni–Si 4.9 per nm² at 2.34 Å, Sb–Si 4.9 per nm² at 2.59 Å, Sb–Mo 4.9 per nm² at 3.05–3.06 Å", "structure": {"cell_A": [[6.396, 0.0, 0.0], [0.0, 6.396, 0.0], [0.0, 0.0, 35.84]], "symbols": "Si Mo Si Si Mo Si Si Mo Si Si Mo Si Si Mo Si Si Mo Si Si Mo Si Si Mo Si Si Mo Si Si Mo Si Si Mo Si Si Mo Si Sb Sb Ni Ni Sb Sb Sb Sb Ni Ni Sb Sb Sb Sb Ni Ni Sb Sb Sb Sb Ni Ni Sb Sb", "substrate_atoms": 36, "positions_from_the_learned_potential_A": [[1.6, 1.6, 6.8], [6.4, 6.39, 8.04], [1.6, 1.6, 9.29], [3.2, 3.2, 10.59], [1.6, 1.6, 11.87], [6.4, 0.0, 13.15], [1.6, 1.62, 14.48], [0.0, 0.01, 15.67], [1.65, 1.44, 17.11], [1.6, 4.79, 6.8], [6.4, 3.2, 8.04], [1.6, 4.8, 9.29], [3.2, 0.0, 10.59], [1.6, 4.8, 11.87], [6.4, 3.2, 13.16], [1.59, 4.78, 14.43], [6.39, 3.19, 15.76], [1.55, 4.89, 16.9], [4.8, 1.6, 6.8], [3.2, 6.39, 8.04], [4.8, 1.6, 9.29], [6.4, 3.2, 10.59], [4.8, 1.6, 11.87], [3.2, 6.4, 13.15], [4.79, 1.61, 14.43], [3.2, 6.39, 15.67], [4.74, 1.5, 16.9], [4.8, 4.79, 6.8], [3.2, 3.2, 8.04], [4.8, 4.8, 9.29], [6.4, 0.0, 10.59], [4.8, 4.8, 11.87], [3.2, 3.2, 13.16], [4.8, 4.78, 14.48], [3.19, 3.21, 15.76], [4.85, 4.96, 17.11], [0.13, 5.75, 29.04], [3.33, 0.65, 29.04], [1.14, 1.55, 28.16], [4.34, 4.86, 28.16], [2.07, 3.9, 28.0], [5.27, 2.51, 28.0], [5.32, 5.72, 26.1], [2.12, 0.68, 26.1], [6.2, 1.63, 25.67], [3.0, 4.78, 25.67], [0.75, 3.87, 24.92], [3.94, 2.53, 24.91], [3.16, 5.7, 23.19], [6.35, 0.7, 23.2], [4.06, 1.6, 22.53], [0.86, 4.81, 22.53], [4.95, 3.91, 21.9], [1.75, 2.5, 21.9], [0.81, 5.74, 20.11], [4.0, 0.66, 20.11], [1.71, 1.6, 19.47], [4.91, 4.8, 19.47], [2.74, 3.79, 18.89], [5.94, 2.62, 18.89]], "relaxed_positions_A": [[1.6, 1.6, 6.8], [6.4, 6.39, 8.04], [1.6, 1.6, 9.29], [3.2, 3.2, 10.59], [1.6, 1.6, 11.87], [6.39, 0.0, 13.17], [1.6, 1.63, 14.52], [0.0, 0.01, 15.71], [1.66, 1.35, 17.18], [1.6, 4.79, 6.8], [6.4, 3.2, 8.04], [1.6, 4.8, 9.29], [3.2, 0.0, 10.59], [1.6, 4.8, 11.87], [6.39, 3.2, 13.18], [1.59, 4.77, 14.47], [6.38, 3.2, 15.84], [1.54, 4.9, 16.94], [4.8, 1.6, 6.8], [3.2, 6.39, 8.04], [4.8, 1.6, 9.29], [6.4, 3.2, 10.59], [4.8, 1.6, 11.87], [3.2, 6.39, 13.17], [4.79, 1.62, 14.47], [3.2, 6.38, 15.71], [4.74, 1.49, 16.94], [4.8, 4.79, 6.8], [3.2, 3.2, 8.04], [4.8, 4.8, 9.29], [6.4, 0.0, 10.59], [4.8, 4.8, 11.87], [3.2, 3.2, 13.18], [4.8, 4.76, 14.52], [3.18, 3.2, 15.84], [4.86, 5.05, 17.18], [0.21, 5.75, 29.1], [3.41, 0.65, 29.1], [1.22, 1.55, 28.21], [4.42, 4.85, 28.21], [2.15, 3.9, 28.06], [5.35, 2.5, 28.06], [5.4, 5.72, 26.16], [2.2, 0.68, 26.16], [6.28, 1.63, 25.73], [3.08, 4.77, 25.72], [0.83, 3.87, 24.97], [4.02, 2.53, 24.97], [3.16, 5.69, 23.24], [6.36, 0.7, 23.24], [4.06, 1.61, 22.55], [0.87, 4.79, 22.55], [4.95, 3.91, 21.91], [1.76, 2.49, 21.91], [0.83, 5.73, 20.13], [4.03, 0.67, 20.13], [1.73, 1.58, 19.51], [4.93, 4.82, 19.51], [2.84, 3.71, 18.83], [6.04, 2.69, 18.83]], "largest_force_eV_per_A": 0.028}, "run_times": ["structure search with the learned potential PET-MAD and D3 (60 atoms): 138 s on 16 vCPUs (AMD EPYC).", "r²SCAN+rVV10 relaxation of a slab in our DFT code, 3 runs (24 to 60 atoms): 67 to 147 s each on 16 vCPUs (Intel Xeon).", "r²SCAN+rVV10 single point of a slab in our DFT code, 3 runs (24 to 60 atoms): 21 to 122 s each on 16 vCPUs (AMD EPYC, Intel Xeon)."]}